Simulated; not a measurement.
{"material": "Y₅Sn₃ on Si(111)", "family": "metallic compounds on silicon and germanium", "design": {"semiconductor": "Si", "face": "(111)", "contact": "Y5Sn3"}, "name": "Y₅Sn₃ on Si(111)", "semiconductor": "Si", "semiconductor_face": "(111)", "contact": "Y5Sn3", "contact_structure": "relaxed from COD 1527516", "contact_space_group": "P6_3/mcm", "spin": "none, so any magnetic order is left out", "terminating_element": null, "segregated_element": null, "method": "Periodic cells of alternating semiconductor and contact, each with two interfaces and its own orientation of the contact, which takes the strain. The learned potential PET-MAD chose each cell's endings and arrangement. Our DFT code then relaxed all but the semiconductor's middle in r²SCAN (PAW, 480 eV). A barrier joins r²SCAN's Fermi level to the bulk's HSE06 band edges through the electrostatic potential in that middle, with spin–orbit coupling in the valence edge. It and the interface energy are means of the cell's two interfaces. The interface energy is against the bulk semiconductor and the strained contact, whose strain energy is the learned potential's, at the chemical potentials given, which are in the middle of any range that is left free, and against the pure element for any added atoms. That with no reservoir has each cell at the potentials that favour it least, of those that the two crystals allow. A relaxation has settled once its forces are under 0.12 eV/Å and the next step promises under 0.03 eV, or once they are under 0.35 eV/Å and two steps have gained under 0.03 eV.", "check_against_measurements": {"summary": "This method failed its comparison with measurements on such contacts. Against published barriers of 12 compound contacts on Si and Ge, half of them sputtered nitrides and most with one reading, it was 0.30 eV off (root mean square). The difference between two contacts was 0.36 eV off, which is worse than the 0.26 eV of predicting none, and had the right sign in only 7 of 18 pairs that differ by 0.2 eV or more. Three of the nitrides, including the worst miss, had an amorphous layer at the interface, which the calculation lacks, but it fails without them too. SiGe and interface energies are unchecked. So these values are this method's, and aren't known to be a real contact's.", "properties": {}}, "notes": ["every interface is clean and at 0 K; the search lets the outer 3 to 4 Å of each crystal mix, which for a reactive metal can take up most or all of the contact, as that may be only 11 Å thick", "the search is short and can miss the lowest arrangement, and the barriers have no image lowering or band bending", "the k-mesh is shifted to leave out the zone's centre, so states at a band's very edge aren't sampled; a negative barrier means that the Fermi level lies in the band, and its size is rough", "VASP supplied the band edges' small steps from the k-mesh to the true extrema, and the spin–orbit shift"], "caution": "Some of these results are doubtful; see the notes after them.", "electron_barrier_eV": 0.37, "hole_barrier_eV": 0.75, "hse06_band_gap_eV": 1.12, "interface_energy_J_per_m2": 0.23, "interface_energy_with_no_reservoir_J_per_m2": 0.74, "values_are": "means over the cells", "cells_without_a_result": 0, "barrier_standard_error_eV": 0.14, "barrier_standard_error_is": "from the 0.14 eV by which such a contact's cells usually scatter", "chemical_potentials_against_the_elements_eV": {"Si": 0.0, "Y": -0.75, "Sn": -1.25}, "cells": [{"contact_face": "(11-20)", "contact_strains_percent": [1.1, -0.9], "area_angstrom2": 102.5, "formula": "Si117Sn17Y37", "electron_barrier_eV": 0.37, "hole_barrier_eV": 0.75, "interface_energy_J_per_m2": 0.23, "rough_electron_barriers_at_the_semiconductors_upper_and_lower_faces_from_the_field_in_its_middle_eV": [0.5, 0.23], "k_mesh": [4, 2, 1], "largest_force_eV_per_angstrom": 0.05, "relaxation_settled": true, "thickest_mixed_layer_angstrom": 2.3, "contact_atoms": 54, "contact_atoms_over_3.6_angstrom_from_the_semiconductors": 30, "structure_from_the_learned_potential": {"lattice_angstrom": [[0.0, 6.662, 0.0], [-15.386, 0.0, 0.0], [-1.934, 1.67, 37.708]], "species": ["Sn", "Sn", "Y", "Y", "Sn", "Sn", "Si", "Y", "Y", "Y", "Y", "Y", "Y", "Si", "Si", "Si", "Si", "Si", "Si", "Si", "Si", "Si", "Si", "Si", "Si", "Si", "Si", "Si", "Si", "Si", "Si", "Si", "Si", "Si", "Si", "Si", "Si", "Si", "Si", "Si", "Si", "Si", "Si", "Si", "Si", "Si", "Si", "Si", "Si", "Si", "Si", "Si", "Si", "Si", "Si", "Si", "Si", "Si", "Si", "Si", "Si", "Si", "Si", "Si", "Si", "Si", "Si", "Si", "Si", "Si", "Si", "Si", "Si", "Si", "Si", "Si", "Si", "Si", "Si", "Si", "Si", "Si", "Si", "Si", "Si", "Si", "Si", "Si", "Si", "Si", "Si", "Si", "Si", "Si", "Si", "Si", "Si", "Si", "Si", "Si", "Si", "Si", "Si", "Si", "Si", "Si", "Si", "Si", "Si", "Si", "Si", "Si", "Si", "Si", "Si", "Si", "Si", "Si", "Si", "Si", "Si", "Y", "Si", "Si", "Si", "Si", "Si", "Si", "Si", "Y", "Y", "Y", "Y", "Si", "Y", "Y", "Sn", "Y", "Y", "Sn", "Sn", "Y", "Y", "Sn", "Sn", "Y", "Y", "Sn", "Y", "Y", "Y", "Y", "Sn", "Y", "Y", "Sn", "Sn", "Y", "Y", "Sn", "Sn", "Y", "Y", "Sn", "Y", "Y", "Y", "Y", "Sn", "Y", "Y"], "cartesian_positions_angstrom": [[-2.682, 3.314, -13.227], [-8.851, 3.317, -13.227], [-5.767, 3.019, -13.145], [-13.457, 6.59, -12.634], [-10.21, 6.157, -12.414], [-1.317, 6.162, -12.414], [-5.765, 0.312, -11.592], [-0.096, 3.671, -11.082], [-11.442, 3.676, -11.078], [-3.007, 1.458, -10.658], [-8.528, 1.456, -10.662], [-3.866, 4.789, -10.525], [-7.669, 4.787, -10.522], [-5.769, 2.624, -10.434], [-13.458, 1.946, -10.415], [-11.49, 0.68, -10.462], [-0.044, 0.684, -10.458], [-1.946, 3.321, -8.467], [-9.578, 3.318, -8.466], [-13.456, 3.229, -8.312], [-3.848, 6.672, -8.272], [-7.681, 6.673, -8.274], [-5.762, 3.333, -8.208], [-11.5, 6.65, -8.22], [-0.025, 6.65, -8.219], [-11.497, 4.387, -7.541], [-0.028, 4.387, -7.54], [-5.765, 1.085, -7.428], [-9.588, 1.129, -7.447], [-1.94, 1.129, -7.449], [-3.789, 4.458, -7.448], [-7.735, 4.459, -7.448], [-13.456, 1.038, -7.42], [-5.77, 1.11, -5.104], [-7.693, 4.442, -5.104], [-1.923, 1.11, -5.104], [-3.846, 4.442, -5.104], [-13.462, 1.11, -5.104], [0.0, 4.442, -5.104], [-9.616, 1.11, -5.104], [-11.539, 4.442, -5.104], [-3.846, 2.221, -4.318], [-5.77, 5.552, -4.318], [0.0, 2.221, -4.318], [-1.923, 5.552, -4.318], [-11.539, 2.221, -4.318], [-13.462, 5.552, -4.318], [-7.693, 2.221, -4.318], [-9.616, 5.552, -4.318], [-3.846, 2.221, -1.963], [-5.77, 5.552, -1.963], [0.0, 2.221, -1.963], [-1.923, 5.552, -1.963], [-11.539, 2.221, -1.963], [-13.462, 5.552, -1.963], [-7.693, 2.221, -1.963], [-9.616, 5.552, -1.963], [-1.923, 3.331, -1.178], [-3.846, 0.0, -1.178], [-13.462, 3.331, -1.178], [0.0, 6.662, -1.178], [-9.616, 3.331, -1.178], [-11.539, 6.662, -1.178], [-5.77, 3.331, -1.178], [-7.693, 6.662, -1.178], [-1.923, 3.331, 1.178], [-3.846, 6.662, 1.178], [-13.462, 3.331, 1.178], [0.0, 6.662, 1.178], [-9.616, 3.331, 1.178], [-11.539, 6.662, 1.178], [-5.77, 3.331, 1.178], [-7.693, 6.662, 1.178], [0.0, 4.442, 1.963], [-1.923, 1.11, 1.963], [-11.539, 4.442, 1.963], [-13.462, 1.11, 1.963], [-7.693, 4.442, 1.963], [-9.616, 1.11, 1.963], [-3.846, 4.442, 1.963], [-5.77, 1.11, 1.963], [0.0, 4.442, 4.318], [-1.923, 1.11, 4.318], [-11.539, 4.442, 4.318], [-13.462, 1.11, 4.318], [-7.693, 4.442, 4.318], [-9.616, 1.11, 4.318], [-3.846, 4.442, 4.318], [-5.77, 1.11, 4.318], [-13.462, 5.552, 5.104], [0.0, 2.221, 5.104], [-9.616, 5.552, 5.104], [-11.539, 2.221, 5.104], [-5.77, 5.552, 5.104], [-7.693, 2.221, 5.104], [-1.923, 5.552, 5.104], [-3.846, 2.221, 5.104], [-11.57, 2.22, 7.452], [-15.39, 2.202, 7.449], [-3.826, 2.22, 7.453], [-1.939, 5.572, 7.464], [-5.776, 5.55, 7.451], [-13.459, 5.572, 7.464], [-9.621, 5.55, 7.452], [-7.699, 2.158, 7.534], [-1.9, 3.348, 8.212], [-5.744, 3.323, 8.206], [-9.655, 3.324, 8.208], [-13.496, 3.348, 8.212], [-3.87, 0.024, 8.268], [-11.528, 0.024, 8.268], [-15.392, 6.647, 8.256], [-7.699, 6.529, 8.379], [-7.702, 5.272, 10.504], [-5.714, 3.599, 10.523], [-9.698, 3.596, 10.527], [-1.81, 3.387, 10.558], [-13.597, 3.386, 10.558], [-0.014, 0.017, 10.608], [-11.671, 0.15, 10.633], [-3.736, 0.142, 10.635], [-7.699, 1.657, 11.414], [-11.734, 4.571, 11.319], [-3.673, 4.565, 11.322], [-1.809, 1.219, 11.427], [-13.603, 1.217, 11.428], [-15.395, 4.528, 11.645], [-10.472, 1.476, 12.203], [-4.928, 1.466, 12.208], [-9.458, 5.344, 12.815], [-5.945, 5.339, 12.816], [-2.517, 3.143, 13.591], [-12.882, 3.141, 13.588], [-7.706, 3.356, 13.704], [-2.781, 6.487, 13.72], [-12.627, 6.484, 13.719], [-15.396, 4.914, 14.588], [-9.58, 1.636, 14.876], [-5.825, 1.64, 14.872], [-10.772, 4.79, 15.607], [-4.633, 4.792, 15.608], [-7.702, 4.803, 16.077], [-15.396, 1.463, 16.074], [-3.018, 1.546, 16.444], [-12.385, 1.54, 16.445], [-1.836, 4.813, 17.12], [-13.569, 4.815, 17.12], [-7.699, 1.515, 17.368], [-10.293, 6.517, 18.243], [-5.135, 3.176, 18.303], [-5.108, 6.517, 18.244], [-10.266, 3.176, 18.302], [-7.7, 4.869, 19.253], [-13.552, 1.528, 19.299], [-1.849, 1.525, 19.3], [-12.398, 4.82, 19.997], [-3.004, 4.821, 20.0], [-15.394, 4.812, 20.422], [-7.702, 1.524, 20.6], [-10.77, 1.493, 20.984], [-4.631, 1.488, 20.988], [-9.624, 4.871, 21.627], [-5.78, 4.875, 21.628], [-15.392, 1.634, 21.776], [-2.403, 6.485, 22.673], [-12.79, 3.19, 22.832], [-12.996, 6.484, 22.672], [-2.608, 3.192, 22.831], [-15.395, 4.815, 23.992], [-5.957, 1.489, 23.803], [-9.441, 1.484, 23.801]]}, "structure_relaxed_in_r2scan": {"lattice_angstrom": [[0.0, 6.662, 0.0], [-15.386, 0.0, 0.0], [-1.929, 1.54, 37.829]], "species": ["Sn", "Sn", "Y", "Y", "Sn", "Sn", "Si", "Y", "Y", "Y", "Y", "Y", "Y", "Si", "Si", "Si", "Si", "Si", "Si", "Si", "Si", "Si", "Si", "Si", "Si", "Si", "Si", "Si", "Si", "Si", "Si", "Si", "Si", "Si", "Si", "Si", "Si", "Si", "Si", "Si", "Si", "Si", "Si", "Si", "Si", "Si", "Si", "Si", "Si", "Si", "Si", "Si", "Si", "Si", "Si", "Si", "Si", "Si", "Si", "Si", "Si", "Si", "Si", "Si", "Si", "Si", "Si", "Si", "Si", "Si", "Si", "Si", "Si", "Si", "Si", "Si", "Si", "Si", "Si", "Si", "Si", "Si", "Si", "Si", "Si", "Si", "Si", "Si", "Si", "Si", "Si", "Si", "Si", "Si", "Si", "Si", "Si", "Si", "Si", "Si", "Si", "Si", "Si", "Si", "Si", "Si", "Si", "Si", "Si", "Si", "Si", "Si", "Si", "Si", "Si", "Si", "Si", "Si", "Si", "Si", "Si", "Y", "Si", "Si", "Si", "Si", "Si", "Si", "Si", "Y", "Y", "Y", "Y", "Si", "Y", "Y", "Sn", "Y", "Y", "Sn", "Sn", "Y", "Y", "Sn", "Sn", "Y", "Y", "Sn", "Y", "Y", "Y", "Y", "Sn", "Y", "Y", "Sn", "Sn", "Y", "Y", "Sn", "Sn", "Y", "Y", "Sn", "Y", "Y", "Y", "Y", "Sn", "Y", "Y"], "cartesian_positions_angstrom": [[-2.694, 3.345, -13.243], [-8.845, 3.345, -13.243], [-5.769, 3.062, -13.159], [-13.462, 6.65, -12.639], [-10.218, 6.214, -12.429], [-1.321, 6.213, -12.429], [-5.77, 0.269, -11.657], [-0.125, 3.658, -11.172], [-11.414, 3.658, -11.173], [-3.027, 1.467, -10.684], [-8.512, 1.467, -10.684], [-3.901, 4.802, -10.536], [-7.638, 4.803, -10.536], [-5.77, 2.644, -10.428], [-13.462, 2.002, -10.414], [-11.492, 0.738, -10.441], [-0.047, 0.738, -10.441], [-1.96, 3.335, -8.468], [-9.58, 3.335, -8.469], [-13.463, 3.24, -8.319], [-3.849, 6.685, -8.26], [-7.692, 6.685, -8.26], [-5.77, 3.361, -8.209], [-11.513, 6.664, -8.215], [-0.028, 6.664, -8.214], [-11.502, 4.391, -7.549], [-0.038, 4.391, -7.549], [-5.77, 1.114, -7.432], [-9.594, 1.137, -7.446], [-1.947, 1.137, -7.446], [-3.798, 4.467, -7.444], [-7.743, 4.467, -7.444], [-13.463, 1.058, -7.412], [-5.77, 1.11, -5.104], [-7.693, 4.442, -5.104], [-1.923, 1.11, -5.104], [-3.846, 4.442, -5.104], [-13.462, 1.11, -5.104], [0.0, 4.442, -5.104], [-9.616, 1.11, -5.104], [-11.539, 4.442, -5.104], [-3.846, 2.221, -4.318], [-5.77, 5.552, -4.318], [0.0, 2.221, -4.318], [-1.923, 5.552, -4.318], [-11.539, 2.221, -4.318], [-13.462, 5.552, -4.318], [-7.693, 2.221, -4.318], [-9.616, 5.552, -4.318], [-3.846, 2.221, -1.963], [-5.77, 5.552, -1.963], [0.0, 2.221, -1.963], [-1.923, 5.552, -1.963], [-11.539, 2.221, -1.963], [-13.462, 5.552, -1.963], [-7.693, 2.221, -1.963], [-9.616, 5.552, -1.963], [-1.923, 3.331, -1.178], [-3.846, 0.0, -1.178], [-13.462, 3.331, -1.178], [0.0, 6.662, -1.178], [-9.616, 3.331, -1.178], [-11.539, 6.662, -1.178], [-5.77, 3.331, -1.178], [-7.693, 6.662, -1.178], [-1.923, 3.331, 1.178], [-3.846, 6.662, 1.178], [-13.462, 3.331, 1.178], [0.0, 6.662, 1.178], [-9.616, 3.331, 1.178], [-11.539, 6.662, 1.178], [-5.77, 3.331, 1.178], [-7.693, 6.662, 1.178], [0.0, 4.442, 1.963], [-1.923, 1.11, 1.963], [-11.539, 4.442, 1.963], [-13.462, 1.11, 1.963], [-7.693, 4.442, 1.963], [-9.616, 1.11, 1.963], [-3.846, 4.442, 1.963], [-5.77, 1.11, 1.963], [0.0, 4.442, 4.318], [-1.923, 1.11, 4.318], [-11.539, 4.442, 4.318], [-13.462, 1.11, 4.318], [-7.693, 4.442, 4.318], [-9.616, 1.11, 4.318], [-3.846, 4.442, 4.318], [-5.77, 1.11, 4.318], [-13.462, 5.552, 5.104], [0.0, 2.221, 5.104], [-9.616, 5.552, 5.104], [-11.539, 2.221, 5.104], [-5.77, 5.552, 5.104], [-7.693, 2.221, 5.104], [-1.923, 5.552, 5.104], [-3.846, 2.221, 5.104], [-11.534, 2.214, 7.459], [-15.389, 2.18, 7.456], [-3.849, 2.211, 7.46], [-1.942, 5.562, 7.476], [-5.782, 5.571, 7.444], [-13.441, 5.557, 7.475], [-9.606, 5.571, 7.443], [-7.691, 2.174, 7.498], [-1.916, 3.32, 8.197], [-5.762, 3.351, 8.188], [-9.619, 3.351, 8.19], [-13.472, 3.314, 8.196], [-3.874, 0.013, 8.299], [-11.514, 0.016, 8.298], [-15.383, 6.616, 8.276], [-7.694, 6.578, 8.376], [-7.695, 5.287, 10.484], [-5.902, 3.588, 10.493], [-9.486, 3.586, 10.495], [-1.818, 3.28, 10.537], [-13.567, 3.28, 10.535], [-0.0, -0.102, 10.638], [-11.64, 0.036, 10.686], [-3.747, 0.037, 10.688], [-7.692, 1.521, 11.493], [-11.663, 4.414, 11.314], [-3.724, 4.415, 11.312], [-1.8, 1.104, 11.44], [-13.586, 1.105, 11.437], [-15.385, 4.371, 11.602], [-10.5, 1.295, 12.365], [-4.886, 1.29, 12.371], [-9.484, 5.171, 12.87], [-5.901, 5.165, 12.87], [-2.431, 3.053, 13.559], [-12.962, 3.055, 13.557], [-7.696, 3.216, 13.764], [-2.785, 6.363, 13.763], [-12.604, 6.365, 13.76], [-15.389, 4.917, 14.773], [-9.596, 1.533, 14.947], [-5.802, 1.529, 14.948], [-10.808, 4.632, 15.677], [-4.585, 4.629, 15.678], [-7.697, 4.654, 16.114], [-15.39, 1.264, 16.201], [-3.017, 1.467, 16.5], [-12.378, 1.466, 16.5], [-1.814, 4.697, 17.231], [-13.579, 4.698, 17.23], [-7.698, 1.428, 17.443], [-10.285, 6.402, 18.269], [-5.101, 3.076, 18.392], [-5.11, 6.402, 18.269], [-10.294, 3.076, 18.393], [-7.698, 4.758, 19.285], [-13.563, 1.424, 19.393], [-1.833, 1.424, 19.394], [-12.372, 4.763, 20.107], [-3.023, 4.763, 20.107], [-15.39, 4.728, 20.556], [-7.698, 1.408, 20.65], [-10.772, 1.366, 21.034], [-4.624, 1.366, 21.034], [-9.597, 4.769, 21.684], [-5.798, 4.768, 21.684], [-15.391, 1.555, 21.907], [-2.401, 6.402, 22.781], [-12.762, 3.098, 22.874], [-12.995, 6.402, 22.78], [-2.634, 3.098, 22.875], [-15.391, 4.7, 24.02], [-5.94, 1.388, 23.873], [-9.457, 1.388, 23.873]]}}], "notes_on_the_results": {"notes": ["in its cell the two crystals have mixed, so the interface isn't abrupt: the barrier there is that of the mixed layer found, and not of the contact's own crystal and face, and the interface energy includes the heat of that reaction, as far as this thin cell and short search let it go", "the search could add or remove atoms at the chemical potentials given, as if from a reservoir, and the interface energy includes what that gained; had the two crystals been their only source, with pure elements left over, the same cells would give 0.74 J/m², or less if those elements reacted in turn"]}, "run_times": ["structure search with the learned potential PET-MAD (171 atoms): 1,035 s on 16 vCPUs (AMD EPYC).", "r²SCAN relaxation in our DFT code (171 atoms): 368 s on 16 vCPUs (AMD EPYC).", "r²SCAN single point in our DFT code (171 atoms): 569 s on 16 vCPUs (AMD EPYC)."]}